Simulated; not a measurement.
{"formula": "Ag3SbSe2S2", "space_group": "C2", "property": "point defect", "of": {"defect": "Sb on Ag's site", "site": ["Ag", "2a", 0, 0, 0]}, "method": {"name": "r²SCAN+rVV10 supercell at one k-point, searched from several starting structures in PBEsol, corrected for its size, and set against HSE06's band edges", "program": "VASP 6.6.1, with our DFT code for the band edges and the permittivity, and pydefect 0.10.1 for the correction"}, "notes": ["Charges from +4 to 0 were calculated, in a supercell of 48 atoms whose images lie 10.7 Å apart. There, at one mean-value k-point, away from Γ, VASP relaxed 19 defect structures with PBEsol, and then, with r²SCAN+rVV10, the best at each charge that the defect held. A relaxation stops, often at its first step in the second functional, once it is predicted to gain under 4 meV more in the first or 8 meV in the second, and that gain is counted. One that runs out of steps may have up to 50 meV left. The size correction (after Kumagai and Oba) uses a static permittivity of 10.7 to 14.6 by axis.", "Only the nearest neighbours are listed, so longer bonds may be left out.", "The remaining notes are on the crystal's structure and ground state.", "r²SCAN+rVV10 puts Cu's and Ag's filled d levels too high, so such a compound's gap is typically 0.6 to 1.1 eV too narrow, and can close."], "caution": "Some of these results are doubtful; see the notes after them.", "values": {"host_band_gap_eV": 1.08, "stable_charges": [2, 0], "further_charges_may_be_stable": true, "transition_levels": [{"charges": "+2/0", "above_valence_band_eV": 0.44, "below_conduction_band_eV": 0.64}], "formation_energy_with_fermi_level_at_valence_band_top_eV": {"+2": 0.55, "+1": 1.0, "0": 1.43}, "formation_energy_with_fermi_level_in_mid_gap_eV": 1.43, "growth_for_these_energies": {"favours_the_defect": "most", "chemical_potentials_from_elements_at_0_K_eV": {"Sb": -0.66, "Ag": -0.16}, "in_equilibrium_with": ["the phases into which the crystal would decompose, in its place", "solid AgSe₂ (structure by analogy)", "solid AgSbSe₂ (structure by analogy)", "solid Ag₂Se from the Materials Project"]}, "capture_of_a_carrier": {"charge_before": 2, "captures": "electron", "zero_phonon_line_eV": 0.63, "relaxation_energy_eV": 0.19, "mean_phonon_energy_meV": 14, "huang_rhys_factor": 13.2, "classical_barrier_to_nonradiative_capture_eV": 0.26, "emission_peak_if_radiative_eV": 0.44, "emission_width_at_300_K_eV": 0.23}}, "structure": {"cell": {"a": 12.639, "b": 5.698, "c": 6.149, "beta": 118.61}, "sites": [["Ag", "2a", 0, 0, 0], ["Ag", "4c", 0.2191, 0.3434, 0.2694], ["Sb", "2b", 0, 0.4438, 0.5], ["Se", "4c", 0.1435, 0.169, 0.8354], ["S", "4c", 0.1099, 0.6717, 0.3511]], "relaxed_in": "r²SCAN+rVV10", "starting_structure": "a calculated one from the Open Quantum Materials Database"}, "ground_state": {"method": "r²SCAN+rVV10", "program": "our DFT code", "energy_above_hull_meV_per_atom": 42, "magnetic_order": "none"}, "notes_on_the_results": {"notes": ["From another starting structure this defect rearranged the whole cell, so a lower form exists, its energies are upper limits, and its levels may be wrong.", "Aligned by the mean electrostatic potential, HSE06's valence-band top lies 0.38 eV below r²SCAN+rVV10's, and its conduction-band bottom 0.17 eV above r²SCAN+rVV10's, whose gap is 0.53 eV with the supercell's settings. These values leave out spin–orbit coupling, which hardly changes the ground state's gap. Unless it is said below, a deep level stays put while those edges move, so its depth changes by that edge's shift.", "The level (+2/0) takes more than one electron at once, but there the charge +1 lies 0.01 eV higher, so near that a negative U isn't shown.", "At a charge of +2, it has 2 S at 2.64 to 2.69 Å, 2 Se at 2.78 to 2.92 Å and 1 Ag at 3.08 Å, where Ag had 2 Se at 2.65 Å, 2 S at 2.69 Å and 2 Ag at 3.14 Å (of which 1 Ag is now 3.36 Å away), and lies 0.3 Å off the site. At a charge of 0, it has 2 S at 2.40 to 2.67 Å, 2 Se at 2.77 to 2.96 Å and 2 Ag at 3.19 to 3.27 Å, where Ag had 2 Se at 2.65 Å, 2 S at 2.69 Å and 2 Ag at 3.14 Å, and lies 0.6 Å off the site, and one S atom has moved 0.9 Å towards the defect's site.", "These energies put the crystal 42 meV per atom above its competing phases of other formulas, so it is taken as level with them, which narrows the chemical potentials' range or fixes them.", "At a charge of +2 the defect can capture an electron from the conduction-band bottom, which frees 0.63 eV. The atoms then move, by 5.6 amu^½ Å in mass-weighted distance, and give 0.19 eV to phonons, so the emission peaks at 0.44 eV. Of that relaxation, 0.05 eV is the correction for the cell's size, mostly for the ions' polarisation beyond it. The motion and its forces are only those within the cell. By the forces that set off that motion, the phonons' mean energy is 14 meV, and so the Huang–Rhys factor is 13. That makes the band 0.12 eV wide at half its height in the cold, and 0.23 eV at 300 K. The two states' parabolas cross 0.26 eV up, which is the classical barrier to capture without light. Any error in HSE06's gap passes into these energies. This capture is at the level (+2/+1), 0.45 eV above the valence-band top and 0.63 eV below the conduction-band bottom. That isn't among the levels above, since the state at a charge of +1 misses being stable by 0.01 eV where it comes nearest. In that state, with one unpaired electron and 30% of the atoms' spin on one Sb, it has 2 S at 2.72 to 2.81 Å, 2 Se at 2.77 to 2.93 Å and 2 Ag at 2.94 to 3.08 Å, where Ag had 2 Se at 2.65 Å, 2 S at 2.69 Å and 2 Ag at 3.14 Å. Stiff modes rule the phonons' mean energy, so the Huang–Rhys factor is a lower bound. In our tests in GaN, this method's emission peaks were 0.15 to 0.9 eV too low.", "It didn't settle on every site, so a lower one may have been missed. No run was made at a negative charge, since the search stops where PBEsol shows no level of the defect's own for more electrons, so such a state isn't ruled out.", "The remaining notes are on the crystal's structure and ground state.", "The crystal's relaxation moved far from the starting structure."], "on_the_method": {"known_error": "This sort of defect wasn't checked systematically, but donors' levels deeper than 0.1 eV were 0.4 eV from measured ones on average, and anion vacancies' 0.6 eV; formation energies were 0.5 eV off for Schottky and Frenkel pairs, nearly all in halides, and a like calculation of neutral oxygen vacancies was 0.8 eV off."}}, "run_times": {"this_property": ["Our DFT code, r²SCAN single point, 2 runs (8 atoms): 22 s (200 k-points) and 46 s (48 k-points) on 4 vCPUs.", "Our DFT code, r²SCAN single point with band energies (8 atoms, 120 k-points, bands at 172 k-points): 19 s on 16 vCPUs (AMD EPYC).", "Our DFT code, r²SCAN single point with band energies (8 atoms, 120 k-points, bands at 5 k-points): 25 s on 4 vCPUs (AMD EPYC).", "Our DFT code, HSE06 single point with band energies (8 atoms, 75 k-points, bands at 2 k-points): 96 s on 16 vCPUs (AMD EPYC).", "Our DFT code, r²SCAN single point with band energies (8 atoms, 5×5×5 k-mesh, bands at 4 k-points): 16 s on 4 vCPUs (AMD EPYC).", "Our DFT code, r²SCAN DFPT Γ-point phonons, permittivity and Born charges with their ground state (8 atoms, 200 k-points, further k-points of its own for the field's response): 2.3 min on 16 vCPUs (AMD EPYC).", "pydefect, finite-size charge corrections, 18 runs: 2 to 4 s each on 4 vCPUs (AMD EPYC), summing to 50 s.", "Its runs, timed or not, include those on the perfect crystal, and any on an element, but not those behind its hull of competing phases."]}}